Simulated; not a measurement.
{"formula": "Ru2Ir", "space_group": "Cm", "property": "Mössbauer parameters", "of": {"nucleus": "99Ru"}, "method": {"name": "r²SCAN", "program": "dft", "known_error": "In our tests its isomer shifts missed 11 measured ones by 0.06 mm/s on average, of a range of 1.9."}, "notes": ["The parameters are for atoms at rest. Velocities are for the γ ray of 89.4 keV. The coupling is eQVzz, for the excited level's tabulated quadrupole moment Q of +231 mb (Stone, IAEA, INDC(NDS)-0833, 2021). A site's number counts its element's sites in the structure's order.", "The isomer shift is against Ru metal, from the density at the nucleus by a straight line that is fitted to the measured shifts of 11 sites. Four of those are complex ions, which we calculated in salts of our own choice. We haven't compared this nucleus's calculated couplings with measured ones.", "Spin–orbit coupling is left out, which can move the gradients at and beside Ir. In our tests it moved some heavy elements' by next to nothing, and Bi's in Bi₂Se₃ by over half."], "caution": "Some of these results are doubtful; see the notes after them.", "values": {"sites": {"Ru1": {"isomer_shift_mm_per_s": -0.08, "quadrupole_coupling_mm_per_s": 0.02}, "Ru2": {"isomer_shift_mm_per_s": -0.05, "quadrupole_coupling_mm_per_s": -0.05, "Vzz_1e21_V_per_m2": -0.68, "asymmetry": 0.19, "Vzz_axis": "at 33° to its shortest bond (to Ru)"}, "Ru3": {"isomer_shift_mm_per_s": -0.04, "quadrupole_coupling_mm_per_s": -0.02}, "Ru4": {"isomer_shift_mm_per_s": -0.07, "quadrupole_coupling_mm_per_s": -0.01}}, "mean_isomer_shift_mm_per_s": -0.06}, "structure": {"cell": {"a": 9.801, "b": 2.713, "c": 6.374, "beta": 103.72}, "sites": [["Ru", "2a", 0, 0, 0], ["Ru", "2a", 0.0556, 0, 0.6124], ["Ru", "2a", 0.3338, 0, 0.6671], ["Ru", "2a", 0.6666, 0, 0.336], ["Ir", "2a", 0.3903, 0, 0.2814], ["Ir", "2a", 0.7211, 0, 0.9427]], "relaxed_in": "r²SCAN", "starting_structure": "a calculated one from the Alexandria database"}, "ground_state": {"method": "r²SCAN", "program": "dft", "energy_above_hull_meV_per_atom": 12, "magnetic_order": "none"}, "notes_on_the_results": {"notes": ["At Ru1, a coarser mesh of k-points changes the quadrupole coupling by 0.01 mm/s.", "So its gradient, in 10²¹ V/m², isn't given as a value: Vzz = +0.20 at 31° to its shortest bond (to Ir) and η = 0.24.", "At Ru3, a coarser mesh of k-points changes the quadrupole coupling by 0.01 mm/s.", "So its gradient, in 10²¹ V/m², isn't given as a value: Vzz = −0.23 at 25° to its shortest bond (to Ir) and η = 0.15.", "At Ru4, a coarser mesh of k-points changes the quadrupole coupling by 0.01 mm/s.", "So its gradient, in 10²¹ V/m², isn't given as a value: Vzz = −0.104 towards a neighbouring Ir and η = 0.44.", "By Löwdin's projections, Ru1's d orbitals hold 7.20 electrons, and dxy + dx²−y² − (dxz + dyz)/2 − dz² is +0.08, with z along the axis of Vzz; Ru2's d orbitals hold 7.19 electrons, and dxy + dx²−y² − (dxz + dyz)/2 − dz² is 0.00, with z along the axis of Vzz; Ru3's d orbitals hold 7.19 electrons, and dxy + dx²−y² − (dxz + dyz)/2 − dz² is +0.06, with z along the axis of Vzz. These counts move charge from anions to cations, so they compare only between sites with like neighbours, and to about 0.03 electron. A positive imbalance makes Vzz more positive, but uneven p orbitals, which aren't counted, often outweigh it.", "The remaining notes are on the crystal's structure and ground state.", "The crystal lies 12 meV per atom above another structure of this formula, one from Alexandria in space group Cmcm."]}, "run_times": {"this_property": ["r²SCAN single point with electric field gradients, 2 runs (6 atoms): 14 s (2,450 k-points) and 67 s (5,400 k-points) on 16 vCPUs.", "r²SCAN single point (6 atoms, 1,152 k-points): 79 s on 4 vCPUs (Intel Xeon).", "Together these used 27 vCPU-minutes."]}}